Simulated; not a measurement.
{"formula": "YScAg2", "space_group": "P4/mmm", "property": "Bader charges", "method": {"name": "r²SCAN, with Bader's analysis of the density", "program": "our DFT code", "known_error": "In our tests on over 100 crystals, our DFT code's and VASP's mean charges of an element differed by 0.01 e in the median, and by about 0.3 e at most, in perchlorates, where our DFT code's match a calculation with all the electrons."}, "notes": ["A Bader charge is not an oxidation state: in a salt it's usually smaller, and in an alloy it also counts how the atoms share the space.", "Our own script averages the atoms' charges, and gives any maximum of the density on a bond between two like atoms of a non-metal or metalloid to those atoms.", "Electrons between the atoms, as in an electride, count as an atom's unless the density has a maximum there."], "caution": "The crystal's structure or ground state is in some doubt; see the notes after the results.", "values": {"mean_charges_e": {"Y": 1.61, "Sc": 1.52, "Ag": -1.56}, "mean_basin_volumes_Å3": {"Y": 16.2, "Sc": 13.1, "Ag": 29.2}}, "structure": {"cell": {"a": 4.975, "c": 3.541}, "sites": [["Y", "1a", 0, 0, 0], ["Sc", "1c", 0.5, 0.5, 0], ["Ag", "2e", 0, 0.5, 0.5]], "relaxed_in": "r²SCAN", "starting_structure": "a calculated one from the Alexandria database"}, "ground_state": {"method": "r²SCAN", "program": "our DFT code", "energy_above_hull_meV_per_atom": 25, "magnetic_order": "none"}, "notes_on_the_results": {"notes": ["The remaining notes are on the crystal's structure and ground state.", "Another structure of this formula, one from Alexandria in space group P4/mmm too but with its atoms arranged differently, lies 17 meV per atom below the crystal."]}, "run_times": {"this_property": ["Our DFT code, r²SCAN single point with Bader charges (4 atoms, 2,420 k-points): 21 s on 4 vCPUs (Intel Xeon)."]}}